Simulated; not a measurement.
{"formula": "Zr3TiN", "space_group": "C2/m", "property": "orbital make-up of the electronic states", "method": {"name": "r²SCAN, with Löwdin's projections of the states", "program": "our DFT code", "known_error": "In our tests on 61 crystals, our DFT code and VASP agreed within 0.05 eV on a centre and 1 point on a share nine times in ten, but another choice of orbitals often changes a share by 10 to 60% of itself, and typically moves a centre by 0.1 eV, or by 0.3 for an early metal's d and 0.7 for a metal's p."}, "notes": ["Our DFT code projects the states on free atoms' orbitals, made orthogonal by Löwdin's method, and our own script averages over energy, so counts and shares are approximate.", "A shell's centre is the mean energy of the middle 80% of its filled states, over all its element's atoms, and its marks are the means around their 10% and 90% points. Its count includes its share of the bonds, so a formally empty shell has one too.", "What a shell has below the lowest energy that is counted, as in the 2s bands of N, O and F, is left out, so its count can be short.", "Energies are from the Fermi level, and states are counted down to −12 eV. A shell may have gaps between its marks, so its centre is a mean and needn't be a level. Weight in a distant band can pull a mark far out, and the centre too.", "Densities of states are of both spins, and are converged to about 5%, except beside narrow peaks and in dips. Those at the Fermi level are averaged over about 0.1 eV, so beside a steep edge they take in its tail.", "The rest of the states lies in shells that aren't named, such as most elements' outer s, or in no orbital, as between the atoms. Most metals' empty p shells aren't projected on, so their neighbours' counts and shares take in part of that weight.", "The remaining notes are on the crystal's structure and ground state.", "r²SCAN can give a metal moments that are too large, or that the real one lacks, and can choose the wrong order."], "caution": "The crystal's structure or ground state is in some doubt; see the notes after the results.", "values": {"filled_shells": {"Zr 4d": {"electrons_per_atom": 3.0, "centre_eV": -1.41, "lower_mark_eV": -4.3, "upper_mark_eV": -0.3}, "Ti 3d": {"electrons_per_atom": 2.7, "centre_eV": -1.51, "lower_mark_eV": -5.1, "upper_mark_eV": -0.2}, "N 2p": {"electrons_per_atom": 4.1, "centre_eV": -5.08, "lower_mark_eV": -5.7, "upper_mark_eV": -3.3}}, "states_at_the_fermi_level_per_eV_per_atom": 0.72, "mean_states_per_eV_per_atom_in_ranges_from_the_fermi_level": {"−1.5 to 0 eV": 1.16, "−0.3 to 0 eV": 0.9, "0 to 0.3 eV": 0.77, "0 to 1.5 eV": 0.71}, "shares_at_the_fermi_level_percent": {"Zr 4d": 62, "Ti 3d": 22, "N 2p": 2, "the rest": 14}, "states_at_the_fermi_level_per_eV_per_atom_of_its_element": {"Zr 4d": 0.75, "Ti 3d": 0.8, "N 2p": 0.059}}, "structure": {"cell": {"a": 7.331, "b": 10.107, "c": 6.07, "beta": 124.83}, "sites": [["Zr", "4i", 0.0729, 0, 0.3114], ["Zr", "8j", 0.2488, 0.2243, 0.7525], ["Ti", "4i", 0.4357, 0, 0.1745], ["N", "4i", 0.2581, 0, 0.7589]], "relaxed_in": "r²SCAN", "starting_structure": "a calculated one from the Alexandria database"}, "ground_state": {"method": "r²SCAN", "program": "our DFT code", "energy_above_hull_meV_per_atom": 76, "magnetic_order": "antiferromagnetic", "kind_of_order_is_decided_in_this_method": false}, "notes_on_the_results": {"notes": ["Within 1.5 eV of the Fermi level the density of states, per eV and atom and averaged over about 0.1 eV, is highest (1.41) at −1.35 eV. It stays above half of that from −1.78 to +0.03 eV, which reaches beyond those 1.5 eV. Within 1.5 eV of the Fermi level it is lowest (0.56) at +0.60 eV.", "The remaining notes are on the crystal's structure and ground state.", "The magnetic order is undecided, since the lowest states are too close to rank with confidence."]}, "run_times": {"this_property": ["Our DFT code, r²SCAN single point with density of states (20 atoms, 144 k-points, 924-point k-mesh for the density of states, spin-polarised): 6.7 min on 16 vCPUs (AMD EPYC)."]}}